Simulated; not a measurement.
{"defect": "Zn in place of Al", "place": "5.2 Å into the amorphous Al₂O₃ from interface 1, amorphous In₃GaZn₂O₈ under amorphous Al₂O₃", "stack": "amorphous Al₂O₃ on amorphous In₃GaZn₂O₈", "series": ["Zn on the Al site of amorphous Al₂O₃ in a stack of amorphous Al₂O₃ on amorphous In₃GaZn₂O₈, by its depth at interface 1, amorphous In₃GaZn₂O₈ under amorphous Al₂O₃"], "model": "The clean cell has 270 atoms and is 11.0 × 11.0 Å in the plane. It repeats 15 Å of amorphous In₃GaZn₂O₈ and 12 Å of amorphous Al₂O₃, with no vacuum. The periodic stack has 15 Å of amorphous In₃GaZn₂O₈ and 12 Å of amorphous Al₂O₃, with two abrupt interfaces and no hydrogen. Both glasses were melted and quenched together, with walls to keep their cations from mixing, on the learned potential NEP89, and then annealed on the learned potential PET-MAD, while a restraint kept the layers from polarising along the normal. This one was chosen from 8 that r²SCAN relaxed, by their energies, gaps, built-in fields and odd coordinations. It was quenched as InGaZnO₄, and In then replaced half of the Ga, evenly in depth and on the sites with more neighbours. r²SCAN aged it by keeping whichever of 882 local disturbances lowered it, and relaxed its atoms and its period at a fixed area. The glass rearranged on that replacement, with atoms moving by up to 2.1 Å, so a site may have other neighbours than in the InGaZnO₄ stack. It is one model of many possible local structures.", "method": "Plane-wave PAW DFT in our DFT code, with waves that fade out about a cutoff of 510 eV and end at 561, the one k-point (¼, ¼, ¼) and 0.01 eV of Gaussian smearing. The meta-GGA r²SCAN and the screened hybrid HSE06 each relaxed all the atoms, at a fixed lattice. The learned potential PET-MAD, which knows no charge, relaxed 50 starts near this site and proposed 16 forms. Rough neutral single points, and then the relaxed states' orbitals, suggested which charges could be stable with the Fermi level between about -0.2 and 3.9 eV on HSE06's scale below. No charge past ±4 was tried, nor past ±2 in a cell that differs from the clean one only by an O atom or an added H. r²SCAN relaxed the likeliest forms, and some that were built by rule, with the charge +1, 0 or −1. In each charge that it held, it also relaxed any new form among the lowest two that another learned potential found from those forms and 32 or more distortions. That search had two rounds, whose starts and forms are counted together, repeats included. The second had more and other distortions, and handed up to twice as many forms to r²SCAN. HSE06 relaxed the lowest of them and further starts, with the charge +1, 0 or −1. Each charge's lowest state was then solved again, in every functional, with a free spin and a search for lower electronic states. A charge counts only if it stays at the defect. Its periodic images are removed by this study's own solution of Komsa and Pasquarello's model, with a Gaussian charge and a fitted dipole between layers of calculated permittivity, lined up at the far atoms. As a check, HSE06 relaxed each state again in a cell of twice the area, without that search. A layer's band edges are calculated apart, in the same functional on a k-mesh, and lined up by the potential at its inner atoms. They are the bulk material's, and lack a thin layer's confinement, though a monolayer's are those of the lone sheet. A crystal's have r²SCAN's shift from spin–orbit coupling, which nothing else has, and a glass's lie in the tails of its bands. No energy has vibrations or temperature.", "known_errors": "Against 10 measured levels of dangling bonds at Si and SiC under SiO₂, HSE06 was 0.58 eV off on average (28% of the gap). That failed our check, as it did no better between like cases than predicting no change. On Si its +1/0 levels were on average 0.31 eV too low (28%), and its 0/−1 levels 0.13 eV too high (12%). On SiC those of a C adatom over a second-layer C, which may not be the measured centre, were 2.01 eV too high (62%). Against 46 measured levels of main-group defects in bulk crystals, placed in the middle of such stacks' channels, HSE06 gave a value for 43, and was 0.13 eV off on average (7% of the gap). That missed our marks, but beat predicting no change between like cases. Against 24 measured levels of transition metals placed likewise, HSE06 was 0.18 eV off on average (13% of the gap). That passed our check. Against 9 measured levels in insulators, which are less surely assigned, HSE06 gave a value for 7, and was 0.54 eV off on average (8% of the insulator's calculated gap), mostly too low. That missed our marks, but beat predicting no change between like cases. Against 36 measured valence offsets at insulators, HSE06 was 0.73 eV off on average (36% of their size), mostly too low. That missed our marks, but beat predicting no change between like cases. HSE06's isotropic hyperfine couplings were a median of 22% from 9 measured ones. That missed our marks, but beat predicting no change between like cases. A 4×4 k-mesh moved r²SCAN's formation energies of seven defects by up to 0.03 eV (about 1%) in a stack on Si that is 12 Å wide, and a Si vacancy's by 0.18 eV (about 5%) in one of 11 Å. The search for forms had one round unless the method says two, and it can miss a lower one, above all in a glass. After one round, a harder search put some charge over 0.1 eV lower in r²SCAN in 18 of 70 random defects, by 0.55 eV on average (19% of those formation energies) and up to 1.3. After two, a third round did so in 8 of 50 others, by 0.47 eV on average (23% of those formation energies) and up to 1.0. A state with fewer than two unpaired electrons had our DFT code's light search for lower electronic states, and its standard one lowered none of 180 such states. In 139 defects, VASP's r²SCAN levels on the same structures differed by 0.02 eV on average (0.8% of the first layer's HSE06 gap).", "notes": ["The defect may have further levels in its own layer's wider gap, since a charge whose orbital lies in the bands of amorphous In₃GaZn₂O₈ can't be kept on it here.", "A level within about 1 eV of an edge of amorphous Al₂O₃ may be that of a carrier which the glass traps by itself, beside the defect."], "conventions": "Edges, levels and orbitals count from each functional's own valence edge of amorphous In₃GaZn₂O₈, where that layer comes nearest to the defect. A formation energy has the Fermi level there, and exchanges atoms with hcp Zn and fcc Al. A solid element has its r²SCAN structure, a dense k-mesh, and no spin unless it's Cr, Mn, Fe, Co or Ni. A hybrid's energy for a metal is a doubtful zero, as the program often warned there of an unstable state, and its search lowered Co and Ni by 0.1 to 0.3 eV an atom. Atoms keep their numbers in the clean stack. The near atoms' places count from the defect's centre, with z across the layers. Each is at its periodic image nearest that, so a bond may cross the cell's edge. An IAO charge is an atom's charge in our DFT code's intrinsic atomic orbitals. A distortion includes any shift of whole layers against each other, which so small a cell can exaggerate.", "the_site_in_the_clean_stack_in_HSE06": {"atoms": [{"atom": "Al174", "bonds_angstrom": ["O 1.745", "O 1.791", "O 1.829", "O 1.867", "O 2.085"], "iao_charge": 1.34}]}, "band_edges_eV": {"HSE06": {"amorphous In₃GaZn₂O₈": {"valence": 0.0, "conduction": 2.26}, "amorphous Al₂O₃": {"valence": -0.09, "conduction": 5.35}}, "HISS": {"amorphous In₃GaZn₂O₈": {"valence": 0.0, "conduction": 3.19}, "amorphous Al₂O₃": {"valence": -0.18, "conduction": 6.33}}, "TASK": {"amorphous In₃GaZn₂O₈": {"valence": 0.0, "conduction": 2.07}, "amorphous Al₂O₃": {"valence": -0.21, "conduction": 5.91}}, "r²SCAN": {"amorphous In₃GaZn₂O₈": {"valence": 0.0, "conduction": 1.18}, "amorphous Al₂O₃": {"valence": -0.11, "conduction": 4.26}}}, "lowest held charges as the Fermi level rises through the gap of amorphous In₃GaZn₂O₈": {"HSE06": ["0", "−1"], "HISS": ["0", "−1"], "TASK": ["0", "−1"], "r²SCAN": ["0", "−1"]}, "charge_transition_levels": [{"charges": "0/−1", "eV": {"HSE06": 0.76, "HISS": 1.13, "TASK": 0.07, "r²SCAN": 0.21}, "against amorphous In₃GaZn₂O₈": {"in the gap": ["HSE06", "HISS", "TASK", "r²SCAN"]}, "in_HSE06": {"both_charges_can_be_the_lowest": true, "mass_weighted_distortion_angstrom_root_u": 5.4, "note": "The two charges differ in their bonds, so the distortion and any relaxation energy include that rebonding, which may have a barrier.", "from the edges of amorphous In₃GaZn₂O₈, eV": {"over_valence": 0.76, "under_conduction": 1.5}, "from the edges of amorphous Al₂O₃, eV": {"over_valence": 0.85, "under_conduction": 4.59}, "at the fixed atoms of charge 0": {"vertical_level_eV": 2.22, "relaxation_energy_eV": 1.45}, "eV in a cell of twice the area": 0.81}}], "charge_states": [{"charge": "0", "formation_energy_eV": {"HSE06": 6.41, "HISS": 6.71, "r²SCAN": 6.12}, "in_HSE06": {"net_spin_moment_mu_B": 1, "atoms": [{"atom": "Zn271", "bonds_angstrom": {"O217": 1.885, "O196": 1.925, "O270": 1.929, "O98": 2.11, "O79": 2.291}, "iao_charge": 1.59}, {"atom": "O196", "bonds_angstrom": {"Al189": 1.918, "Zn271": 1.925, "Al156": 1.956}, "bond_angles_degrees": [94.5, 102.2, 151.6], "iao_charge": -0.58, "iao_charge_in_the_clean_stack": -0.91}, {"atom": "O134", "bonds_angstrom": {"Al149": 1.786, "Al182": 1.826, "Al171": 2.068}, "bond_angles_degrees": [90.2, 116.0, 127.5], "iao_charge": -0.88, "iao_charge_in_the_clean_stack": -0.89}, {"atom": "Al179", "bonds_angstrom": {"O112": 1.748, "O106": 1.803, "O216": 1.808, "O62": 1.81}, "bond_angles_degrees": [88.8, 98.0, 103.7, 109.7, 113.1, 137.3], "iao_charge": 1.28, "iao_charge_in_the_clean_stack": 1.27}], "new_bonds_angstrom": {"O79–Zn271": 2.29, "O98–Zn271": 2.11, "O134–Al171": 2.07, "O196–Zn271": 1.92, "O217–Zn271": 1.88, "O270–Zn271": 1.93}, "broken_bonds_angstrom": {"O134–Al179": 2.45}, "largest_move_of_a_host_atom_angstrom": {"within 5 Å": 0.23, "beyond": 0.33}, "hirshfeld_spins": {"O196": 0.73}, "hyperfine_couplings_MHz": [{"atom": "O196", "isotope": "O-17", "isotropic": -48.7, "principal_values": [-291.4, 72.3, 73.0]}, {"atom": "O212", "isotope": "O-17", "isotropic": -5.9, "principal_values": [-28.3, 5.2, 5.4]}, {"atom": "Zn271", "isotope": "Zn-67", "isotropic": -19.4, "principal_values": [-26.5, -21.7, -9.9]}, {"atom": "O207", "isotope": "O-17", "isotropic": -5.3, "principal_values": [-19.1, 1.6, 1.8]}], "localised_orbitals": [{"eV": 1.41, "spin": "down", "filling": 0.0, "share_on_the_near_atoms": 0.82, "largest_shares": {"O196": 0.7}}], "included_correction_for_periodic_images_eV": 0.0, "near_atoms_angstrom": {"Zn271": [0.0, 0.0, 0.0], "O217": [-1.36, -0.62, 1.15], "O196": [1.89, -0.08, 0.34], "O270": [-0.25, 1.77, -0.71], "O98": [-0.56, -0.55, -1.96], "O79": [0.39, -2.26, 0.06], "Al157": [-0.59, 1.28, -2.39], "Al151": [-2.35, 0.83, 1.46], "Al161": [-1.0, -2.32, 1.48], "O236": [-0.97, 1.84, 2.06], "Al154": [0.1, -2.41, -1.71], "Al156": [2.29, -1.97, -0.01], "Al150": [-0.75, 3.11, 0.38], "O210": [1.78, -1.68, -2.17], "O233": [-2.61, 2.42, 0.26], "O234": [0.83, 3.31, 1.19], "O244": [0.03, -2.11, 3.0], "Al189": [3.69, 0.51, 0.03], "Al182": [1.82, -0.95, -3.8], "O62": [0.17, -1.33, -4.47], "Al171": [2.64, -3.3, -2.61], "O134": [2.44, -2.51, -4.51], "Al179": [0.25, -2.77, -5.56], "O216": [-1.52, -3.14, -5.62], "O106": [0.57, -4.54, -5.41], "Al149": [3.84, -2.73, -5.6], "O112": [0.82, -2.38, -7.17]}}, "change of HSE06's formation energy in a cell of twice the area, eV": -0.02}, {"charge": "−1", "formation_energy_eV": {"HSE06": 7.17, "HISS": 7.84, "r²SCAN": 6.33}, "in_HSE06": {"net_spin_moment_mu_B": 0, "atoms": [{"atom": "Zn271", "bonds_angstrom": {"O196": 1.836, "O217": 1.933, "O270": 1.933, "O98": 2.213}, "bond_angles_degrees": [80.3, 99.8, 112.0, 113.9, 113.9, 126.3], "iao_charge": 1.56}, {"atom": "O97", "bonds_angstrom": {"Al165": 1.803, "Al170": 1.808, "In9": 2.176}, "bond_angles_degrees": [106.2, 114.2, 130.3], "iao_charge": -0.88, "iao_charge_in_the_clean_stack": -0.86}, {"atom": "Al187", "bonds_angstrom": {"O99": 1.762, "O92": 1.772, "O251": 1.805, "O249": 1.913}, "bond_angles_degrees": [89.7, 94.4, 105.4, 115.2, 116.5, 124.4], "iao_charge": 1.33, "iao_charge_in_the_clean_stack": 1.33}, {"atom": "Al165", "bonds_angstrom": {"O212": 1.763, "O97": 1.803, "O244": 1.806, "O251": 1.888}, "bond_angles_degrees": [88.0, 96.7, 109.0, 117.4, 117.4, 123.4], "iao_charge": 1.36, "iao_charge_in_the_clean_stack": 1.35}, {"atom": "O222", "bonds_angstrom": {"Al177": 1.698, "Al162": 1.756}, "bond_angles_degrees": [129.3], "iao_charge": -0.93, "iao_charge_in_the_clean_stack": -0.91}], "new_bonds_angstrom": {"O98–Zn271": 2.21, "O196–Zn271": 1.84, "O217–Zn271": 1.93, "O270–Zn271": 1.93}, "broken_bonds_angstrom": {"O97–Al187": 2.46, "Al165–O222": 2.5}, "largest_move_of_a_host_atom_angstrom": {"within 5 Å": 0.25, "beyond": 0.34}, "included_correction_for_periodic_images_eV": 0.1, "near_atoms_angstrom": {"Zn271": [0.13, 0.1, 0.04], "O217": [-1.32, -0.6, 1.11], "O196": [1.92, -0.16, 0.34], "O270": [-0.29, 1.82, -0.72], "O98": [-0.54, -0.54, -1.97], "O79": [0.41, -2.31, 0.07], "Al157": [-0.6, 1.29, -2.38], "Al161": [-0.95, -2.29, 1.42], "Al151": [-2.34, 0.82, 1.43], "Al154": [0.12, -2.38, -1.7], "O236": [-0.97, 1.84, 2.06], "Al156": [2.31, -1.91, 0.18], "Al150": [-0.76, 3.13, 0.39], "O210": [1.77, -1.75, -2.34], "O233": [-2.62, 2.43, 0.27], "O234": [0.82, 3.32, 1.22], "O244": [0.06, -2.17, 2.98], "O212": [2.73, -2.38, 1.85], "Al165": [1.65, -3.01, 3.09], "O222": [2.84, -0.99, 3.97], "Al162": [4.02, -1.2, 2.69], "Al177": [2.13, 0.43, 4.56], "O249": [-0.1, 4.03, 3.77], "O251": [0.99, -4.76, 2.86], "O97": [2.21, -3.51, 4.73], "O99": [2.65, 4.29, 4.7], "Al187": [1.23, 5.27, 4.36], "Al170": [3.94, -3.09, 5.08], "In9": [1.18, -3.47, 6.65], "O92": [0.3, -5.22, 5.79]}}, "change of HSE06's formation energy in a cell of twice the area, eV": 0.03, "higher_forms_without_the_electronic_search": {"r²SCAN": [{"eV_higher": 0.64, "net_spin_moment_mu_B": 0, "new_bonds_angstrom": {"O115–Al182": 2.09, "O134–Al171": 2.09, "Al157–O196": 1.89, "Al169–O268": 2.23, "O196–Zn271": 1.92, "O217–Zn271": 1.94, "O236–Zn271": 1.97, "O270–Zn271": 2.11}, "broken_bonds_angstrom": {"Al150–O236": 2.94, "Al157–O260": 3.46, "Al157–O262": 3.64, "Al161–O255": 2.4}}]}}], "to_add_to_HSE06's_formation_energies_eV": {"with Al from amorphous Al₂O₃ that is in equilibrium with the element O": -7.49}, "charges_tried_and_not_held": {"HSE06": {"+1": "a hole lay in the stack's own filled states, wholly or in part"}, "r²SCAN": {"+1": "a hole lay in the stack's own filled states, wholly or in part"}}, "agreement_of_the_functionals": {"formation_energies_of_one_sign": "2 of 2"}, "run_times": ["r²SCAN relaxation in our DFT code, 15 runs (270 atoms): 64 to 636 s each on 16 vCPUs (AMD EPYC, Intel Xeon).", "search of the defect's forms with the learned potential PET-MAD, 2 runs (270 atoms): 234 to 252 s each on 16 vCPUs (AMD EPYC, Intel Xeon).", "r²SCAN single point with a search for lower states in our DFT code, 3 runs (270 atoms): 129 to 387 s each on 16 vCPUs (AMD EPYC, Intel Xeon).", "r²SCAN rough single points on the proposed forms in our DFT code, 4 runs (270 atoms): 124 to 202 s each on 16 vCPUs (AMD EPYC, Intel Xeon, Intel Xeon 6975P-C).", "relaxations with a learned potential, and not DFT, 4 runs (270 atoms): 10 to 16 s each on one shared H100.", "HSE06 relaxation in our DFT code, 2 runs (270 to 540 atoms): 25 to 32 s each on one H200.", "HSE06 single point with a search for lower states in our DFT code, 5 runs (270 atoms): 598 to 3,857 s each on 32 vCPUs (AMD EPYC, Intel Xeon).", "HSE06 relaxation in our DFT code, 4 runs (270 atoms): 815 to 4,913 s each on 32 vCPUs (AMD EPYC, Intel Xeon).", "HSE06 relaxation in our DFT code, 2 runs (270 atoms): 990 to 3,014 s each on 16 vCPUs (Intel Xeon).", "HISS single point with a search for lower states in our DFT code, 3 runs (270 atoms): 909 to 1,204 s each on 32 vCPUs (AMD EPYC, Intel Xeon).", "TASK single point with a search for lower states in our DFT code, 3 runs (270 atoms): 136 to 435 s each on 16 vCPUs (AMD EPYC, Intel Xeon, Intel Xeon 6975P-C).", "HSE06 relaxation in our DFT code, 2 runs (540 atoms): 41 to 102 s each on one H100."]}